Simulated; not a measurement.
{"formula": "LaCuZnAs2", "space_group": "P3m1", "property": "electric field gradients and quadrupole couplings", "method": {"name": "r²SCAN", "program": "dft", "known_error": "In our tests on 74 crystals, 83 quadrupole couplings of various elements lay typically 10% from the measured ones, and within 25% four times in five, though small ones can be far off."}, "notes": ["The gradients are for atoms at rest. Vzz is the tensor's principal value of largest size. A coupling is the size of eQVzz/h, for the isotope's tabulated quadrupole moment Q (Stone, IAEA, INDC(NDS)-0833, 2021). A site's number counts its element's sites in the structure's order."], "caution": "The crystal's structure or ground state is in some doubt; see the notes after the results.", "values": {"sites": {"La": {"Vzz_1e21_V_per_m2": 0.43, "asymmetry": 0.0, "isotope": "139La", "quadrupole_coupling_size_MHz": 2.13, "highest_NQR_line_MHz": 0.457}, "Cu": {"Vzz_1e21_V_per_m2": 2.29, "asymmetry": 0.0, "Vzz_axis": "along c (towards a neighbouring As)", "isotope": "63Cu", "quadrupole_coupling_size_MHz": 12.2, "highest_NQR_line_MHz": 6.08}, "Zn": {"Vzz_1e21_V_per_m2": -0.88, "asymmetry": 0.0, "isotope": "67Zn", "quadrupole_coupling_size_MHz": 2.59, "highest_NQR_line_MHz": 0.776}, "As1": {"Vzz_1e21_V_per_m2": -3.64, "asymmetry": 0.0, "isotope": "75As", "quadrupole_coupling_size_MHz": 27.4, "highest_NQR_line_MHz": 13.7}, "As2": {"Vzz_1e21_V_per_m2": 1.21, "asymmetry": 0.0, "isotope": "75As", "quadrupole_coupling_size_MHz": 9.08, "highest_NQR_line_MHz": 4.54}}}, "structure": {"cell": {"a": 4.194, "c": 6.946}, "sites": [["La", "1a", 0, 0, 0], ["Cu", "1b", "1/3", "2/3", 0.3428], ["Zn", "1c", "2/3", "1/3", 0.6093], ["As", "1b", "1/3", "2/3", 0.7192], ["As", "1c", "2/3", "1/3", 0.2527]], "relaxed_in": "r²SCAN", "starting_structure": "a guess, made by putting other elements into another crystal's structure, and relaxing or resizing it with learned potentials"}, "ground_state": {"method": "r²SCAN", "program": "dft", "energy_above_hull_meV_per_atom": 2, "magnetic_order": "none"}, "notes_on_the_results": {"notes": ["By Löwdin's projections, Cu's d orbitals hold 9.77 electrons, and dxy + dx²−y² − (dxz + dyz)/2 − dz² is +0.01, with z along the axis of Vzz. These counts move charge from anions to cations, so they compare only between sites with like neighbours, and to about 0.03 electron. A positive imbalance makes Vzz more positive, but uneven p orbitals, which aren't counted, often outweigh it.", "The remaining notes are on the crystal's structure and ground state.", "In r²SCAN, a gap as narrow as this crystal's is often half the real one, or less."]}, "run_times": {"this_property": ["r²SCAN single point with electric field gradients (5 atoms, 450 k-points): 17 s on 4 vCPUs (AMD EPYC).", "r²SCAN single point (5 atoms, 450 k-points): 17 s on 4 vCPUs (AMD EPYC).", "Together these used 2.3 vCPU-minutes."]}}